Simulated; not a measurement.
{"material": "Sc3P", "space_group": "Pnma (62)", "method": "Plane-wave PAW DFT in our DFT code, on a perfect, fully ordered crystal, which may really be disordered, or stable only at another pressure or temperature. The main method, r²SCAN, relaxed it at 0 K within its space group, and searched its primitive cell for a lower electronic or magnetic state. Its Fermi surface is in r²SCAN, PBEsol, LAK (the meta-GGA of Lebeda, Aschebrock and Kümmel) and HSE06, all from that structure and any moments, with no further search. Spin–orbit coupling is left out unless it's named. The interpolated bands were cut into sheets at a row of energies, for a thermal mean at 295 K, and Chambers's formula was summed over the electrons' semiclassical orbits on them, without magnetic breakdown. Except in any section on phonons, the scattering isn't calculated. Every state is assumed to have either the same mean free path λ or the same relaxation time, whose size then cancels from the weak-field Hall coefficient.", "definitions": "The Hall tensor R is that of E = (R B) × J, and is negative for electrons. Its mean is a third of its trace. The Hall density is 1/|eR|, from that mean, and counts the carriers only for a single round pocket. ρλ is the resistivity times an equal path, and its mean is that of the mean conductivity. The Hall mobility is the size of the mean R over the mean resistivity, so in an anisotropic metal it mixes directions. It's left out where the anisotropy is extreme, or puts it above the mobility for every choice of axes. The ballistic conductance is per area of the named plane. x lies along a, y in the plane of a and b, and z at right angles to both.", "tests": "Our tests, as shares of a Hall tensor's largest component (or of 0.5e-10 m³/C, if that is more), for assumed scattering: in the main method, finer meshes and sheets moved about 4,000 metals' tensors at 0 K by a median 0.3%, about one in 100 by over 10%, and the worst by 56%. Our own sum over the triangles stands in for the orbits where the usual sheets failed, where ρλ differs over tenfold between directions, or where the tensors at 0 and 295 K lie very far apart. In PBEsol, VASP with BoltzTraP2 repeated 131 cells of up to 8 atoms within a median 2.5% for equal paths and 5% for equal times, though a tenth were over about 20% off, and the worst 73%. The finer settings moved the mean transverse magnetoresistance at 100 T nm by a median 0.3% of itself and up to 20%, where it's over 0.001%. HSE06's k-mesh is twice as coarse as the others', and neither it nor the phonons' meshes were tested.", "lab_check": "Our Hall coefficients missed their lab check, which was fixed beforehand for equal paths. In 15 nonmagnetic compounds at room temperature, two of them silicides and none an aluminide, the main method's differed from the measured ones by a median 59%, with one sign wrong, and 5 of 14 elements' signs were wrong too. For equal times the compounds' differed by 57%, with no sign wrong. With the phonons' own scattering they differed by 39%, with no sign wrong, in the 14 that gave a value. Most of the measurements are of films or were read off figures, and three doubtful ones were left out. Other studies of three of our worst misses, which we looked for only afterwards, differ from those used by up to tenfold and lie nearer to ours, so these figures may overstate our errors up to twofold.", "series": ["The P–Sc system: Hall coefficients"], "doubts": ["Some of these results are doubtful; see the notes after them."], "with_the_phonons'_scattering": "Its phonons weren't calculated, so its stability is unchecked too.", "Hall_coefficient_at_295_K_for_assumed_scattering_1e-10_m3_C": {"r²SCAN": {"equal_mean_free_paths": {"field along a": -3.77, "field along b": -18.8, "field along c": 19.3, "mean": -1.1}, "equal_relaxation_times": {"field along a": 9.09, "field along b": -7.04, "field along c": 32.5, "mean": 11.5}}, "PBEsol": {"equal_mean_free_paths": {"field along a": -1.07, "field along b": -16.5, "field along c": 12.4, "mean": -1.72}, "equal_relaxation_times": {"field along a": 6.06, "field along b": -5.47, "field along c": 23.4, "mean": 8.01}}, "LAK": {"equal_mean_free_paths": {"field along a": -1.36, "field along b": -17.9, "field along c": 22.4, "mean": 1.06}, "equal_relaxation_times": {"field along a": 10.3, "field along b": -7.36, "field along c": 34.7, "mean": 12.6}}, "HSE06": {"equal_mean_free_paths": {"field along a": 5.87, "field along b": -20.1, "field along c": 20.8, "mean": 2.2}, "equal_relaxation_times": {"field along a": 19.9, "field along b": -10.2, "field along c": 39.0, "mean": 16.2}}}, "its_mean_for_equal_paths": {"sign": "The methods disagree on its sign.", "range_across_methods_1e-10_m3_C": 3.92, "as_percent_of_their_mean_size": 260.0, "equal_times_give_the_opposite_sign_in": ["r²SCAN", "PBEsol"]}, "from_that_mean": {"HSE06": {"sign": "as of holes", "Hall_density_1e22_per_cm3": 2.84, "Hall_density_per_atom": 0.587, "Hall_mobility_for_each_nm_of_path_cm2_V_s": 0.285}}, "by_band_in_r²SCAN_for_equal_paths": {"about": "The bands near the Fermi level, upwards in energy, but for those with next to no part. Two that a screw axis sticks together on a face of the zone count as one.", "bands": [{"percent_of_the_conductivity": 48.9, "part_of_the_mean_Hall_coefficient_1e-10_m3_C": 27.4}, {"percent_of_the_conductivity": 51.1, "part_of_the_mean_Hall_coefficient_1e-10_m3_C": -28.4}, {"percent_of_the_conductivity": 0.0, "part_of_the_mean_Hall_coefficient_1e-10_m3_C": -0.075}]}, "magnetoresistance": {"about": "The rise of the resistivity in a field, in % and to no finer than 0.001, for equal paths. It depends only on the field times the path. A mean is over fields and currents along x, y and z. These values have no lab check.", "transverse_mean": {"r²SCAN": {"100 T nm": 4.0, "1000 T nm": 100.0}, "PBEsol": {"100 T nm": 3.6, "1000 T nm": 89.0}, "LAK": {"100 T nm": 4.3, "1000 T nm": 110.0}, "HSE06": {"100 T nm": 5.5, "1000 T nm": 150.0}}, "longitudinal_mean": {"r²SCAN": {"100 T nm": 1.6, "1000 T nm": 19.0}, "PBEsol": {"100 T nm": 1.4, "1000 T nm": 18.0}, "LAK": {"100 T nm": 1.6, "1000 T nm": 20.0}, "HSE06": {"100 T nm": 2.1, "1000 T nm": 24.0}}, "in_r²SCAN_at_100_T_nm": {"field along x": {"current along x": 1.7, "current along y": 4.1, "current along z": 6.4}, "field along y": {"current along x": 1.8, "current along y": 1.2, "current along z": 4.4}, "field along z": {"current along x": 3.4, "current along y": 4.0, "current along z": 1.8}}}, "Fermi_surface": {"r²SCAN": {"rho_lambda_1e-16_ohm_m2": {"along a": 71.9, "along b": 42.5, "along c": 77.3, "mean": 59.5}, "mean_speed_1e5_m_s": 1.58, "ballistic_conductance_1e15_S_m2": {"(001)": 0.102, "(100)": 0.111, "(010)": 0.153, "(110)": 0.13, "(101)": 0.109, "(011)": 0.125, "(111)": 0.122}}, "PBEsol": {"rho_lambda_1e-16_ohm_m2": {"along a": 42.8, "along b": 46.6, "along c": 53.3, "mean": 47.2}, "mean_speed_1e5_m_s": 1.31, "ballistic_conductance_1e15_S_m2": {"(001)": 0.144, "(100)": 0.169, "(010)": 0.158, "(110)": 0.164, "(101)": 0.157, "(011)": 0.152, "(111)": 0.159}}, "LAK": {"rho_lambda_1e-16_ohm_m2": {"along a": 82.0, "along b": 42.1, "along c": 89.6, "mean": 63.6}, "mean_speed_1e5_m_s": 1.72, "ballistic_conductance_1e15_S_m2": {"(001)": 0.0888, "(100)": 0.1, "(010)": 0.15, "(110)": 0.123, "(101)": 0.0977, "(011)": 0.118, "(111)": 0.113}}, "HSE06": {"rho_lambda_1e-16_ohm_m2": {"along a": 116.0, "along b": 47.0, "along c": 111.0, "mean": 77.0}, "mean_speed_1e5_m_s": 2.21, "ballistic_conductance_1e15_S_m2": {"(001)": 0.0722, "(100)": 0.0746, "(010)": 0.13, "(110)": 0.102, "(101)": 0.0772, "(011)": 0.0998, "(111)": 0.0933}}}, "at_0_K": {"Hall_coefficient_1e-10_m3_C": {"r²SCAN": {"equal_mean_free_paths": {"field along a": -24.3, "field along b": -41.7, "field along c": 12.0, "mean": -18.0}, "equal_relaxation_times": {"field along a": -5.55, "field along b": -25.4, "field along c": 27.7, "mean": -1.07}}, "PBEsol": {"equal_mean_free_paths": {"field along a": -23.6, "field along b": -23.2, "field along c": 5.2, "mean": -13.8}, "equal_relaxation_times": {"field along a": -12.3, "field along b": -14.2, "field along c": 20.5, "mean": -2.0}}, "LAK": {"equal_mean_free_paths": {"field along a": -34.7, "field along b": -52.8, "field along c": 10.4, "mean": -25.7}, "equal_relaxation_times": {"field along a": 0.581, "field along b": -28.1, "field along c": 28.5, "mean": 0.336}}, "HSE06": {"equal_mean_free_paths": {"field along a": 3.98, "field along b": -58.1, "field along c": -19.3, "mean": -24.5}, "equal_relaxation_times": {"field along a": 28.8, "field along b": -27.9, "field along c": 24.1, "mean": 8.32}}}, "largest_change_of_a_component_with_finer_meshes_and_sheets_in_r²SCAN": {"equal_mean_free_paths": {"1e-10_m3_C": 0.043, "percent_of_the_largest_component": 0.1}, "equal_relaxation_times": {"1e-10_m3_C": 0.066, "percent_of_the_largest_component": 0.2}}}, "copper_calculated_likewise": {"Hall_coefficient_at_295_K_1e-10_m3_C": {"with_the_phonons'_scattering": {"r²SCAN": -0.399, "PBEsol": -0.389, "RPBE": -0.477}, "equal_mean_free_paths": {"r²SCAN": -0.357, "PBEsol": -0.358, "LAK": -0.35, "HSE06": -0.375}, "equal_relaxation_times": {"r²SCAN": -0.452, "PBEsol": -0.453, "LAK": -0.444, "HSE06": -0.472}}, "transverse_magnetoresistance_at_100_T_nm_percent": {"r²SCAN": 0.027, "PBEsol": 0.027, "LAK": 0.027, "HSE06": 0.028}}, "structure_in_r²SCAN": {"conventional_cell": {"lengths_A": [6.7866, 8.4351, 5.7688], "angles_deg": [90.0, 90.0, 90.0]}, "primitive_vectors_A": [[6.7866, 0.0, 0.0], [0.0, 8.4351, 0.0], [0.0, 0.0, 5.7688]], "fractional_sites": [["Sc", 0.027, 0.25, 0.1421], ["Sc", 0.473, 0.75, 0.6421], ["Sc", 0.973, 0.75, 0.8579], ["Sc", 0.527, 0.25, 0.3579], ["Sc", 0.1756, 0.0506, 0.6501], ["Sc", 0.3244, 0.9494, 0.1501], ["Sc", 0.8244, 0.5506, 0.3499], ["Sc", 0.6756, 0.4494, 0.8499], ["Sc", 0.8244, 0.9494, 0.3499], ["Sc", 0.6756, 0.0506, 0.8499], ["Sc", 0.1756, 0.4494, 0.6501], ["Sc", 0.3244, 0.5506, 0.1501], ["P", 0.3735, 0.25, 0.9279], ["P", 0.1265, 0.75, 0.4279], ["P", 0.6265, 0.75, 0.0721], ["P", 0.8735, 0.25, 0.5721]]}, "notes_on_the_results": {"doubts": ["In HSE06 the program warned of a possible lower state, with a gap or unpaired spins, though true metals can get that warning too. None was searched for.", "The mean Hall coefficient's sign depends on the scattering: r²SCAN's for equal paths is the opposite of that for equal times, and so may be wrong.", "In r²SCAN its bands' parts of the mean Hall coefficient for equal paths nearly cancel, so unequal scattering could change even its sign."]}, "run_times": ["r²SCAN relaxation of the crystal, with a search for lower electronic states, in our DFT code (16 atoms): 399 s on 32 vCPUs (Intel Xeon).", "r²SCAN Fermi sheets at 295 K, with their orbits in a magnetic field, in our DFT code (16 atoms): 551 s on 16 vCPUs (AMD EPYC 9755).", "r²SCAN Fermi sheets at 0 K, with their orbits in a magnetic field, in our DFT code, 2 runs (16 atoms): 61 to 139 s each on 16 vCPUs (AMD EPYC 9755).", "PBEsol Fermi sheets at 295 K, with their orbits in a magnetic field, in our DFT code (16 atoms): 316 s on 16 vCPUs (Intel Xeon).", "PBEsol Fermi sheets at 0 K, with their orbits in a magnetic field, in our DFT code (16 atoms): 22 s on 16 vCPUs (AMD EPYC 9R45).", "LAK Fermi sheets at 295 K, with their orbits in a magnetic field, in our DFT code (16 atoms): 442 s on 16 vCPUs (Intel Xeon).", "LAK Fermi sheets at 0 K, with their orbits in a magnetic field, in our DFT code (16 atoms): 85 s on 16 vCPUs (AMD EPYC 9755).", "HSE06 Fermi sheets at 295 K, with their orbits in a magnetic field, in our DFT code (16 atoms): 176 s on 16 vCPUs (AMD EPYC 9R45).", "HSE06 Fermi sheets at 0 K, with their orbits in a magnetic field, in our DFT code (16 atoms): 176 s on 16 vCPUs (AMD EPYC 9755)."]}